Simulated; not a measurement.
{"formula": "Sr3Gd4O9", "space_group": "R3", "property": "electric field gradients and quadrupole couplings", "method": {"name": "r²SCAN", "program": "dft", "known_error": "In our tests on 74 crystals, none a known magnet or with a U, 83 quadrupole couplings lay typically 10% from the measured ones, but small ones can be far off, and in four salts with nearly degenerate d orbitals Fe's Mössbauer splittings were mostly 1.6 to 3 times too large."}, "notes": ["The gradients are for atoms at rest. Vzz is the tensor's principal value of largest size. A coupling is the size of eQVzz/h, for the isotope's tabulated quadrupole moment Q (Stone, IAEA, INDC(NDS)-0833, 2021). A site's number counts its element's sites in the structure's order.", "Spin–orbit coupling is left out, which can move the gradients at and beside Gd. In our tests it moved some heavy elements' by next to nothing, and Bi's in Bi₂Se₃ by over half.", "The gradient at Gd1, Gd2, Gd3 and Gd4 is less sure than the known error says: in our tests on three metals, Gd's was 0.4 to 1.6 times the measured one.", "The gradients are those of the magnetic state, whose order, uneven filling of the orbitals or slight distortion can give a site a gradient or an asymmetry that the structure's symmetry forbids. Where it makes a site's atoms differ, the largest is given. An NQR line leaves out the hyperfine field of that order, which would split it.", "The remaining notes are on the crystal's structure and ground state.", "The gap in r²SCAN is typically 20 to 30% too narrow, by our tests.", "r²SCAN can choose the wrong magnetic order, or give one to a crystal that really has none."], "caution": "Some of these results are doubtful; see the notes after them.", "values": {"sites": {"Sr1": {"Vzz_1e21_V_per_m2": 4.24, "asymmetry": 0.0, "isotope": "87Sr", "quadrupole_coupling_size_MHz": 31.3, "highest_NQR_line_MHz": 5.21}, "Sr2": {"Vzz_1e21_V_per_m2": 6.16, "asymmetry": 0.0, "isotope": "87Sr", "quadrupole_coupling_size_MHz": 45.4, "highest_NQR_line_MHz": 7.57}, "Sr3": {"Vzz_1e21_V_per_m2": 9.97, "asymmetry": 0.0, "isotope": "87Sr", "quadrupole_coupling_size_MHz": 73.5, "highest_NQR_line_MHz": 12.2}, "Gd1": {"Vzz_1e21_V_per_m2": -10.0, "asymmetry": 0.0, "isotope": "155Gd", "quadrupole_coupling_size_MHz": 307, "highest_NQR_line_MHz": 154}, "Gd2": {"Vzz_1e21_V_per_m2": -14.8, "asymmetry": 0.0, "isotope": "155Gd", "quadrupole_coupling_size_MHz": 454, "highest_NQR_line_MHz": 227}, "Gd3": {"Vzz_1e21_V_per_m2": -1.57, "asymmetry": 0.0, "isotope": "155Gd", "quadrupole_coupling_size_MHz": 48.3, "highest_NQR_line_MHz": 24.2}, "Gd4": {"Vzz_1e21_V_per_m2": -3.96, "asymmetry": 0.0, "isotope": "155Gd", "quadrupole_coupling_size_MHz": 122, "highest_NQR_line_MHz": 60.8}, "O1": {"Vzz_1e21_V_per_m2": -1.1, "asymmetry": 0.28, "Vzz_axis": "at 19° to its shortest bond (to Gd)", "isotope": "17O", "quadrupole_coupling_size_MHz": 0.678, "highest_NQR_line_MHz": 0.2}, "O2": {"Vzz_1e21_V_per_m2": -2.24, "asymmetry": 0.81, "Vzz_axis": "at 16° to its shortest bond (to Gd)", "isotope": "17O", "quadrupole_coupling_size_MHz": 1.39, "highest_NQR_line_MHz": 0.379}, "O3": {"Vzz_1e21_V_per_m2": -2.35, "asymmetry": 0.72, "Vzz_axis": "towards a neighbouring Gd", "isotope": "17O", "quadrupole_coupling_size_MHz": 1.46, "highest_NQR_line_MHz": 0.403}}}, "structure": {"cell": {"a": 6.008, "c": 25.688}, "sites": [["Sr", "3a", 0, 0, 0], ["Sr", "3a", 0, 0, 0.1771], ["Sr", "3a", 0, 0, 0.5693], ["Gd", "3a", 0, 0, 0.3076], ["Gd", "3a", 0, 0, 0.4333], ["Gd", "3a", 0, 0, 0.7433], ["Gd", "3a", 0, 0, 0.8717], ["O", "9b", 0.0201, 0.6239, 0.0361], ["O", "9b", 0.0665, 0.3369, 0.9226], ["O", "9b", 0.0713, 0.732, 0.4825]], "relaxed_in": "r²SCAN", "starting_structure": "a guess, made by putting other elements into a known structure and scaling its cell"}, "ground_state": {"method": "r²SCAN", "program": "dft", "energy_above_hull_meV_per_atom": 75, "magnetic_order": "ferrimagnetic", "kind_of_order_is_decided_in_this_method": false}, "notes_on_the_results": {"notes": ["By Löwdin's projections, O1's p orbital along the axis of Vzz holds 1.65 electrons, and the two across it 1.67 each on average; O2's p orbital along the axis of Vzz holds 1.67 electrons, and the two across it 1.66 each on average; O3's p orbital along the axis of Vzz holds 1.67 electrons, and the two across it 1.66 each on average. These counts move charge from anions to cations, so they compare only between sites with like neighbours, and to about 0.03 electron. In our tests an imbalance of under 0.2 electron followed the gradient poorly.", "Where the asymmetry is near 1, Vzz's sign and axis say little.", "The remaining notes are on the crystal's structure and ground state.", "The magnetic order is undecided, since the lowest states are too close to rank with confidence. Its opposed Gd moments are equal, as in an antiferromagnet, and it counts as ferrimagnetic only because no symmetry relates their sites."]}, "run_times": {"this_property": ["r²SCAN single point with electric field gradients (16 atoms, 196 k-points, spin-polarised): 29 s on 16 vCPUs (AMD EPYC).", "r²SCAN single point (16 atoms, 196 k-points, spin-polarised): 37 s on 16 vCPUs (AMD EPYC).", "Together these used 18 vCPU-minutes."]}}